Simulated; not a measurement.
{"film": "RhAl", "face": "RhAl(110)", "precursor": "[RhCl(CO)2]2", "co_reactants": ["Al(CH3)3", "H2"], "about": "A calculated cycle of thermal atomic layer deposition (ALD), in growth on one face of the film itself, so it says nothing of nucleation on another material. Its values are calculated, and use a measurement only where they say so. The precursor and the process may never have been tried, and volatility wasn't calculated. * marks an adsorbed species, (g) a gas and (s) a solid. Formulas show which atoms are joined, and no multiple bonds.", "caveat": "In rev-vdW-DF2's tests of this slab with Cl, CO and an adatom, a finer k-mesh than the energies' moved an energy of adsorption by up to 0.04 eV (2.3%), a wider cell (where the site was the same) by 0.009 eV (0.5%), and more held layers by 0.06 eV (3.7%), where the percentages are of those energies' mean size.", "series": ["Thermal ALD on RhAl(110) with Al(CH3)3 and then H2, in which the metal's precursor changes", "Thermal ALD on RhAl(110) from [RhCl(CO)2]2, in which the co-reactant changes", "Thermal ALD from [RhCl(CO)2]2 and Al(CH3)3 and then H2, in which the film or its face changes"], "conditions": "[RhCl(CO)2]2 at 10 Pa for 2 s, then Al(CH3)3 at 100 Pa for 10 s, then H2 at 100 Pa for 10 s, each followed by 5 s in vacuum. Single RhCl(CO)2 units are in equilibrium with larger molecules, which are taken to land as such units with no barrier. Single Al(CH3)3 units are in equilibrium with larger molecules, which are taken to land as such units with no barrier.", "method": {"slab": "The slab was cut from the crystal at rev-vdW-DF2's lattice (a = 2.990 Å), and is 6.4 Å thick, with its lowest 50% of atoms held and Al and Rh outermost. In rev-vdW-DF2 it had the lowest surface energy of 8 endings of 5 low-index faces that aren't polar, each in its smallest cell, at chemical potentials midway between those of the film's equilibria with its two neighbouring solids.", "dft": "Plane-wave PAW DFT in our DFT code. Each adsorbed fragment and each step was calculated alone on a slab about 11 to 14 Å wide. Learned potentials proposed poses and paths, and rev-vdW-DF2 gave the structures and the adsorbates' harmonic vibrations. r²SCAN+rVV10, optB88-vdW and RPBE are single points on those. optB88-vdW is close kin to rev-vdW-DF2, so their agreement shows little. RPBE has no dispersion, and can leave a molecule unbound on those structures, which acts as a false barrier to its landing, so its kinetics means little for bulky precursors.", "network": "The steps were listed by rule: the loss of each ligand, the scissions of small fragments, chosen transfers of H and of ligands, and the ways to volatile products. A step outside that list may be faster. A metal complex or silane that any of our cycles doses is taken only in the pose in which it lands, even where a step makes it on the face. Some have a form that is lower by 0.2 to about 2 eV, so such a step can be far too slow. No step here joins C* to C2*, which can matter. The co-reactant by itself runs on all this cycle's steps, which depend on the precursor's ligands, so its own deposit, and whether growth counts as self-limited, can differ greatly between cycles on one face.", "rates": "Harmonic transition-state theory, on the adsorbates' own modes less a saddle's lowest, with those under 50 cm⁻¹ raised to that, and ideal gases with their full entropy. There's no tunnelling, and equivalent paths count once. Diffusion and a molecule's landing in its adsorbed state are assumed to have no barrier. An atom joins or leaves a solid, with no barrier, as a bare adatom. On a flat face a lone one usually lies well above the solid, so the last ligand may leave more easily at a real step or island. A metal atom can also do so with one of the face's O, as at a kink, and in a further run with one halogen. Either can give etching, which may or may not be real. Where DFT's layers of a compound film's own elements, or of Al or Zn, gather into islands, atoms also pass straight between those and the solids, which can speed etching as well as growth, though a step's values are a lone adatom's. Other atoms first have to leave theirs.", "simulation": "Our own mean-field rate equations, with 15 sites a nm² and nothing fitted to measurements, ran from the clean face for up to 100 cycles. Residues can go on building up for thousands, so even a growth that isn't marked as still changing may later fall, or stop. By-products never return, one with a metal, Si or B but no C or H leaves no faster than its vapour pressure in that functional allows (where it isn't also a reactant, and the calculated solids and 100 Pa of O2 can make it up; RPBE's is often many powers of ten above the others', and can give false etching), and the face keeps its structure. In a cycle, residues stay on top and block the face, and a solid that their chemical potentials favour is only noted. The precursor was also run by itself, on the steps that all its cycles on this face share, and once more with its metal's carbides, nitrides, oxides and phosphides free to grow and one atomic layer of the film within reach. Any carbon of its own can also become graphite, with no barrier, in a third such run, and in no other. In those three its own O, and its N except on a nitride, are crowded as its other fragments are. No other solid has a surface of its own, so the model can miss the growth of an oxide that ends a real window. The cycles ended sooner only where they repeated exactly, or were very slow to integrate. Any others are marked as still changing if their deposit varied by over 5% plus 0.005 atoms a nm² in the last 30, unless they swing. A swing's mean can depend on the time steps. The metal and each calculated compound of the film's two elements can grow, with no barrier to nucleation or to mixing, though a bare metal atom reaches a compound only through its pure solid, and one atomic layer of the earlier film can react in each cycle, or in the whole of a reactant's run by itself. Many windows rest on that depth. Bare foreign adatoms that are under 1e-20 a site name no solid, unless the face also holds islands of them, or bare carbon chains. A gas whose solids weren't calculated is assumed to have another halide's vapour pressure: RhCl3 takes RhI3's. In rev-vdW-DF2 at 300 °C, 37 pairs of one metal's like chlorides, bromides and iodides, of which at least one was under 100 Pa, differed by a mean 0.8 powers of ten (6% of the free energy of vaporisation), and Mo's and Rh's fluorides by up to 4.", "crowding": "A fragment's binding weakens as in DFT's layers of it, or of one with the same two or more atoms other than H, and steeply beyond the densest, which a small cell can make too sharp for a large ligand. Any other, and NH3, is raised by the layer's spreading pressure times its van der Waals footprint, and if it's volatile by at most its binding. Any attraction in DFT's layers is left out, unless single atoms gather into islands. A gas with a calculated vapour pressure counts as volatile above 1e-4 Pa, a sharp switch that can itself start or stop the growth. Only this cycle's own layers lend their curves, so another cycle on this face may crowd the same fragment differently. A molecule that may lie on top of the layer takes almost no room, so one that evaporates slowly can pile up past a layer. A metal complex's saddle is raised as its reactants are, and any other by the mean of its two sides. There are no hydrogen bonds between unlike species, so NH3 and H2O are hindered too much. In 5678 of our rev-vdW-DF2 calculations of a fragment or a saddle in a layer of another, made after this rule was chosen, the mean rise was 0.52 eV, and 0.80 eV by this rule, whose mean error was 0.50 eV (77% of the rises' mean size). 40% of those layers were of O, CO, Cl or F, and 75% on pure metals. A full layer can jam, since a step's products need their whole size in it, which can give a false lack of growth. Growth can be very sensitive to those sizes: making one residue 7% smaller cut one cycle's a hundredfold, and giving fragments that differ only in H their own sizes, in place of one, moved some onsets by over 200 K, in several functionals alike. The model also assumes that H crowds only H, that bare metal atoms crowd only each other, that a co-reactant's own O, N, halogen, Si, B, Al or Zn species crowd only each other (but for O beside a halide or oxide precursor), and that all the rest crowd each other. In DFT's layers those groups do crowd each other. The assumption stands in for a real layer's defects and for reactions on top of it, so the groups' amounts can add up to more than a real face holds. One further run has a single group."}, "checks_against_measurements": ["This model missed our pass mark against published processes (70% of each outcome right, and temperatures within 50 K, better than guessing their median and 75% in order). So did an earlier version, whose cases guided its changes. It ran at its own doses, on flat faces, and is fitted to no case, but wasn't built blind to any. Growth counted, self-limited or not, at any temperature that the paper tried, unless one foreign solid stayed favoured. The figures are rev-vdW-DF2's. Its new cases are too few for a pass. Of 6 processes that grew the metal, it grew it in 3, but all of those are just old cases with one more dose. In 6 that grew an oxide or a nitride, it grew no metal, but nothing else either. For 7 precursors, its temperatures of decomposition were a mean 219 K from the published ones (42% of the absolute temperature; +162 K with its sign), or 120 K (23%; +40 K) if their carbon can become graphite, against 85 K for guessing their median. Many of the published ones are only upper bounds, and one is disputed. On the old cases, which are no test of the changes, it grew the metal in 19 of the 24 that did (RPBE in 4, and rev-vdW-DF2 in 2 if every adsorbate crowds every other), and wrongly in 3 of the 11 that didn't. It was off by 78 K (16%; +58 K) in 18 lowest reported temperatures of growth, against 47 K for guessing, and by 267 K (50%; +255 K) in 8 of decomposition, or 126 K (24%; +37 K) with graphite, against 86 K. Temperatures outside 50 to 650 °C count as those ends, and without graphite 9 of the 15 precursors didn't decompose below 650 °C. Most of the processes that grew the metal burn the ligands of Ru, Rh or Ir, and none confirms the model's growth from a chloride, or of a silicide or an aluminide.", "Against the tabulated enthalpies of 26 whole reactions of 12 precursors (halides, carbonyls and RuO₄), for each molecule of precursor, the mean absolute error was 1.57 eV (47% of the mean size) in rev-vdW-DF2, 1.59 (47%) in r²SCAN+rVV10, 1.94 (57%) in optB88-vdW and 1.76 (52%) in RPBE. Every one was too far uphill in every method, so the methods' spread doesn't show this error. VASP repeated three of them in all but RPBE, and was a further 0.05 to 0.36 eV uphill (2% to 13% of the error). In rev-vdW-DF2, 93 differences between them of over 0.3 eV (5.1 on average) were 15% off, and 95% had the right sign. So rev-vdW-DF2 missed our pass mark (0.5 eV and 15%). For 3 that burn two precursors' ligands, the mean absolute error was 5.53 eV (8.9% of the mean size) in rev-vdW-DF2, 4.46 (7.1%) in r²SCAN+rVV10, 5.67 (9.1%) in optB88-vdW and 4.88 (7.8%) in RPBE. So rev-vdW-DF2 missed our pass mark (the same).", "Against 15 barriers of small molecules on Ru, Rh, Ir and NiAl, derived from measurements (three are those of functionals that match molecular beams, one of them RPBE), the mean absolute error was 0.41 eV (46% of the mean size) in rev-vdW-DF2, 0.50 (55%) in r²SCAN+rVV10, 0.35 (39%) in optB88-vdW and 0.16 (18%) in RPBE. On average rev-vdW-DF2 put the 7 from the gas 0.56 eV (77%) too low, the 5 splittings on the surface 0.29 eV (31%) too low and the 3 recombinations 0.28 eV (22%) too high. In rev-vdW-DF2, 29 differences between them of over 0.2 eV (0.87 on average) were 58% off, and 86% had the right sign. So rev-vdW-DF2 missed our pass mark (0.2 eV and 25%, with differences under 50% off and 85% right in sign). RPBE met it. Trends between faces are barely tested. No measured case had a halogen, a precursor or a large ligand, or was on Mo or a silicide.", "Against 9 binding energies of H, O and small molecules on Ru, Rh and Ir, derived from measurements, the mean absolute error was 0.33 eV (29% of the mean size) in rev-vdW-DF2, 0.49 (43%) in r²SCAN+rVV10, 0.33 (29%) in optB88-vdW and 0.29 (25%) in RPBE. In rev-vdW-DF2, all of them were too strong. RPBE's error is mostly that of NH₃ and two alkanes, which it binds too weakly or not at all. In rev-vdW-DF2, 7 differences between them of over 0.2 eV (0.61 on average) were 25% off, and 100% had the right sign. So rev-vdW-DF2 missed our pass mark (0.2 eV and 25%, with differences under 50% off and 85% right in sign). Trends between faces are barely tested. No measured case had a halogen, a precursor or a large ligand, or was on Mo or a compound."], "this_network": {"fragments": 64, "steps": {"with a saddle": 98, "with no saddle on their lowest proposed path": 4, "with an estimated top": 3, "dropped, since a fragment of theirs falls apart by itself": 1}, "layers": 15}, "how_steps_are_given": "Each functional's list is the reaction energy and the barrier (electronic, in eV), and log10 of the rate constant per second at 200, 300 and 400 °C. All are for the bare face, and count from reactants that lie apart, so crowding changes them. A rate is the constant times each reactant's coverage, and a landing's is for one site at its dose's pressure. The bonds and the prefactor are rev-vdW-DF2's, and the prefactor goes with the electronic barrier at 300 °C. The lists of fastest steps rank only scissions, chosen transfers and desorption, and not additions or most other reverse steps, which may be faster.", "cycle": {"simulation": "rev-vdW-DF2's at 250 °C", "outcome": "self-limited growth", "its mean cycle's balance for each Rh atom, to two figures, without traces but with side reactions, which an endless supply of gas can make huge": "0.41 [RhCl(CO)2]2(g) + 0.18 RhCl(CO)2(g) + 1.5 Al(CH3)3(g) → 0.92 RhAl(s) + 0.081 Rh(s) + 0.35 Al(CH3)2Cl(g) + 0.15 Al(CH3)Cl2(g) + 0.11 AlCl3(g) + 0.42 C2H4(g) + 0.88 C2H2(g) + 2 CO(g) + 1.6 H2(g) + 1.2 CH4(g)", "route": "One closed route along that cycle's net flows, for one unit of RhAl. Others run beside it, so its net reaction needn't be the balance. On balance this route takes up no H2.", "net": {"reaction": "1/2 [RhCl(CO)2]2(g) + 2 Al(CH3)3(g) → RhAl(s) + Al(CH3)2Cl(g) + 2/3 C2H2(g) + 2 CO(g) + 8/3 CH4(g)", "electronic energy, and free energy at 200, 300 and 400 °C with each gas at 1 bar, in eV": {"rev-vdW-DF2": [-1.35, -3.57, -4.0, -4.42], "r²SCAN+rVV10": [-1.36, -3.58, -4.01, -4.43], "optB88-vdW": [-1.23, -3.44, -3.87, -4.29], "RPBE": [-1.36, -3.58, -4.01, -4.43]}, "agreement": "The functionals agree on the sign at 300 °C, where they differ by up to 0.14 eV, or 4% of its mean size.", "by_other_methods": {"about": "Enthalpy at 298 K, partly from measurement. The gases and the solid's free atoms are in each method, in Gaussians, with rev-vdW-DF2's vibrations. The atoms condense by their elements' measured enthalpies of sublimation (CRC Handbook, 2000), and a compound forms from its elements in rev-vdW-DF2. It has no spin–orbit coupling, whose lowering of a heavy atom would put deposition further downhill. No rate or simulation uses it. Against the tabulated enthalpies of 12 reductions of gaseous halides and oxides by H₂, the mean absolute error was 0.46 eV (20% of the mean size) in ωB97M-V, 0.55 (23%) in ωB97M(2) and 0.35 (15%) in CCSD(T). So ωB97M-V missed our pass mark (0.5 eV and 15%). On the 26 reactions by which the slabs' methods were checked, the mean absolute error was 0.72 eV (21% of the mean size) in ωB97M-V, 0.85 (25%) in ωB97M(2) and 0.32 (9.4%) in CCSD(T). On the 3 that burn ligands, the mean absolute error was 1.68 eV (2.7% of the mean size) in ωB97M-V, 1.68 (2.7%) in ωB97M(2) and 0.32 (2.1%) in CCSD(T) (on the 1 that gave a value). No scored case had Rh or Ir.", "enthalpy_at_25_°C_eV": {"ωB97M-V": -2.27, "ωB97M(2)": -1.8}}}, "doses": [{"dose": "[RhCl(CO)2]2", "sum": "1/2 [RhCl(CO)2]2(g) → Rh(s) + 2 CO(g) + Cl*", "steps": [{"step": "[RhCl(CO)2]2(g) → 2 RhCl(CO)2*", "times": "1/2", "rev-vdW-DF2": [-4.29, 0.0, 3.6, 3.6, 3.5], "r²SCAN+rVV10": [-4.77, 0.0, 3.6, 3.6, 3.5], "optB88-vdW": [-4.15, 0.0, 3.6, 3.6, 3.5], "RPBE": [-1.92, 0.0, 3.6, 3.5, 2.6]}, {"step": "RhCl(CO)2* → RhCl(CO)* + CO*", "rev-vdW-DF2": [-0.68, 0.19, 11.0, 11.3, 11.6], "r²SCAN+rVV10": [-0.71, 0.21, 10.8, 11.2, 11.4], "optB88-vdW": [-0.7, 0.18, 11.1, 11.5, 11.7], "RPBE": [-0.82, 0.19, 11.0, 11.3, 11.6], "bonds_at_the_saddle": "Rh–C 2.32 Å", "log10_prefactor": 13.0}, {"step": "RhCl(CO)* → Rh(CO)* + Cl*", "rev-vdW-DF2": [0.32, 0.57, 6.7, 7.7, 8.5], "r²SCAN+rVV10": [0.27, 0.63, 6.1, 7.2, 8.1], "optB88-vdW": [0.29, 0.57, 6.7, 7.8, 8.5], "RPBE": [0.24, 0.58, 6.6, 7.7, 8.4], "bonds_at_the_saddle": "Rh–Cl 2.99 Å", "log10_prefactor": 12.8}, {"step": "Rh(CO)* → Rh* + CO*", "rev-vdW-DF2": [0.17, 0.42, 8.1, 8.8, 9.4], "r²SCAN+rVV10": [0.16, 0.38, 8.6, 9.2, 9.7], "optB88-vdW": [0.18, 0.46, 7.7, 8.5, 9.1], "RPBE": [0.15, 0.56, 6.6, 7.6, 8.4], "bonds_at_the_saddle": "Rh–C 2.50 Å", "log10_prefactor": 12.6}, {"step": "CO* → CO(g)", "times": "2", "rev-vdW-DF2": [1.88, 1.88, -3.6, -0.3, 2.0], "r²SCAN+rVV10": [2.06, 2.06, -5.5, -1.9, 0.7], "optB88-vdW": [1.81, 1.81, -2.9, 0.3, 2.5], "RPBE": [1.52, 1.52, 0.2, 2.9, 4.7], "log10_prefactor": 16.3}, {"step": "Rh* → Rh(s)", "reaction_energy_eV": {"rev-vdW-DF2": -1.04, "r²SCAN+rVV10": -1.07, "optB88-vdW": -0.93, "RPBE": -0.76}}]}, {"dose": "Al(CH3)3", "sum": "Rh(s) + 2 Al(CH3)3(g) + Cl* → RhAl(s) + Al(CH3)2Cl(g) + 2/3 C2H2(g) + 8/3 CH4(g)", "steps": [{"step": "Al(CH3)3(g) → Al(CH3)3*", "times": "2", "rev-vdW-DF2": [-1.47, 0.0, 5.0, 4.9, 4.9], "r²SCAN+rVV10": [-1.67, 0.0, 5.0, 4.9, 4.9], "optB88-vdW": [-1.43, 0.0, 5.0, 4.9, 4.9], "RPBE": [-0.42, 0.0, 3.9, 3.4, 3.0]}, {"step": "Al(CH3)3* → Al(CH3)2* + CH3*", "times": "2", "rev-vdW-DF2": [-0.13, 0.0, 13.0, 13.1, 13.1], "r²SCAN+rVV10": [-0.29, 0.0, 13.0, 13.1, 13.1], "optB88-vdW": [-0.01, 0.03, 12.8, 12.8, 12.8], "RPBE": [-0.05, 0.02, 12.9, 12.9, 12.9], "bonds_at_the_saddle": "Al–C 3.10 Å", "log10_prefactor": 13.1}, {"step": "Al(CH3)2* → Al(CH3)* + CH3*", "rev-vdW-DF2": [-0.3, 10.3, 10.7, 11.0], "r²SCAN+rVV10": [-0.35, 0.29, 9.8, 10.3, 10.7], "optB88-vdW": [0.2, 10.8, 11.2, 11.4], "RPBE": [-0.24, 10.3, 10.7, 11.0], "bonds_at_the_saddle": "Al–C 2.70 Å", "log10_prefactor": 12.9}, {"step": "Al(CH3)2* + Cl* → Al(CH3)2Cl*", "rev-vdW-DF2": [-0.08, 0.01, 12.2, 12.2, 12.2], "r²SCAN+rVV10": [0.01, 0.04, 11.8, 11.9, 12.0], "optB88-vdW": [-0.14, 0.0, 12.5, 12.5, 12.5], "RPBE": [-0.13, 0.02, 12.1, 12.1, 12.1], "bonds_at_the_saddle": "Al–Cl 2.86 Å", "log10_prefactor": 12.3}, {"step": "Al(CH3)2Cl* → Al(CH3)2Cl(g)", "rev-vdW-DF2": [1.62, 1.62, 1.6, 4.5, 6.4], "r²SCAN+rVV10": [1.86, 1.86, -0.9, 2.4, 4.7], "optB88-vdW": [1.57, 1.57, 2.2, 5.0, 6.8], "RPBE": [0.56, 0.56, 13.0, 13.1, 13.1], "log10_prefactor": 18.7}, {"step": "Al(CH3)* → Al* + CH3*", "rev-vdW-DF2": [0.88, 1.46, -3.0, -0.4, 1.5], "r²SCAN+rVV10": [0.9, 1.58, -4.3, -1.4, 0.6], "optB88-vdW": [0.97, 1.47, -3.1, -0.4, 1.4], "RPBE": [1.29, 1.79, -6.5, -3.2, -0.9], "bonds_at_the_saddle": "Al–C 2.71 Å", "log10_prefactor": 12.5}, {"step": "CH3* → CH2* + H*", "times": "4/3", "rev-vdW-DF2": [0.26, 0.64, 7.1, 8.1, 8.9], "r²SCAN+rVV10": [0.29, 0.7, 6.5, 7.6, 8.4], "optB88-vdW": [0.32, 0.71, 6.4, 7.5, 8.4], "RPBE": [0.34, 0.7, 6.5, 7.7, 8.5], "bonds_at_the_saddle": "C–H 1.73 Å", "log10_prefactor": 13.8}, {"step": "CH2* → CH* + H*", "times": "4/3", "rev-vdW-DF2": [-0.01, 0.64, 7.3, 8.3, 9.0], "r²SCAN+rVV10": [-0.1, 0.7, 6.7, 7.8, 8.6], "optB88-vdW": [-0.03, 0.65, 7.2, 8.2, 9.0], "RPBE": [0.1, 0.74, 6.2, 7.5, 8.3], "bonds_at_the_saddle": "C–H 1.68 Å", "log10_prefactor": 13.9}, {"step": "CH3* + H* → CH4*", "times": "8/3", "rev-vdW-DF2": [-0.16, 0.65, 6.6, 7.9, 8.8], "r²SCAN+rVV10": [0.01, 0.78, 5.1, 6.7, 7.8], "optB88-vdW": [-0.31, 0.62, 6.9, 8.2, 9.1], "RPBE": [-0.58, 0.51, 8.0, 9.1, 9.8], "bonds_at_the_saddle": "C–H 1.60 Å", "log10_prefactor": 13.6}, {"step": "CH4* → CH4(g)", "times": "8/3", "rev-vdW-DF2": [0.12, 0.12, 11.4, 11.4, 11.4], "r²SCAN+rVV10": [0.15, 0.15, 11.1, 11.2, 11.2], "optB88-vdW": [0.16, 0.16, 11.0, 11.1, 11.1], "RPBE": [-0.07, 0.0, 13.0, 13.1, 12.8], "log10_prefactor": 12.5}, {"step": "Rh(s) + Al* → RhAl(s)", "reaction_energy_eV": {"rev-vdW-DF2": -1.54, "r²SCAN+rVV10": -1.76, "optB88-vdW": -1.51, "RPBE": -1.76}}, {"step": "2 CH* → C2H2*", "times": "2/3", "rev-vdW-DF2": [-1.41, 0.62, 6.2, 7.4, 8.2], "r²SCAN+rVV10": [-1.43, 0.71, 5.2, 6.5, 7.5], "optB88-vdW": [-1.29, 0.72, 5.1, 6.4, 7.4], "RPBE": [-1.54, 0.56, 6.8, 7.9, 8.6], "bonds_at_the_saddle": "C–C 2.29 Å", "log10_prefactor": 12.8}, {"step": "C2H2* → C2H2(g)", "times": "2/3", "rev-vdW-DF2": [2.38, 2.38, -7.7, -3.4, -0.4], "r²SCAN+rVV10": [2.67, 2.67, -10.8, -6.0, -2.6], "optB88-vdW": [2.25, 2.25, -6.3, -2.3, 0.6], "RPBE": [1.7, 1.7, -0.5, 2.5, 4.7], "log10_prefactor": 17.5}]}]}, "competing_reactions": {"fastest_steps_of_each_reactant_and_ligand": {"RhCl(CO)2*": [{"step": "RhCl(CO)2* → Rh(CO)2* + Cl*, with no saddle by assumption", "note": "Many starts of RhCl(CO)2* fell apart as they relaxed on the learned potential PET-MAD, so the simulation lets it split and rejoin with no saddle, beside any path that has one. DFT didn't test that.", "reaction_energy_eV": {"rev-vdW-DF2": -0.73, "r²SCAN+rVV10": -0.78, "optB88-vdW": -0.73, "RPBE": -0.74}}, {"step": "RhCl(CO)2* → Rh(CO)2* + Cl*", "note": "Its lowest proposed path had no saddle. Any further barrier is the height of a pose on that path over the lowest one.", "rev-vdW-DF2": [-0.73, 0.14, 12.1, 12.4, 12.7], "r²SCAN+rVV10": [-0.78, 0.1, 12.5, 12.8, 13.0], "optB88-vdW": [-0.73, 0.14, 12.1, 12.4, 12.7], "RPBE": [-0.74, 0.09, 12.5, 12.8, 13.0], "log10_prefactor": 13.6}, {"step": "RhCl(CO)2* + Al(CH3)2* → Al(CH3)2Cl* + Rh(CO)2*", "rev-vdW-DF2": [-0.81, 0.3, 11.5, 12.0, 12.4], "r²SCAN+rVV10": [-0.76, 0.46, 9.8, 10.6, 11.2], "optB88-vdW": [-0.88, 0.1, 13.0, 13.1, 13.1], "RPBE": [-0.87, 0.13, 13.0, 13.1, 13.1], "bonds_at_the_saddle": "Rh–Cl 2.76 Å, Al–Cl 3.70 Å", "log10_prefactor": 14.6}, {"step": "RhCl(CO)2* → RhCl(CO)2(g)", "rev-vdW-DF2": [3.34, 3.34, -16.7, -10.6, -6.4], "r²SCAN+rVV10": [3.7, 3.7, -20.5, -13.8, -9.1], "optB88-vdW": [3.29, 3.29, -16.1, -10.2, -6.0], "RPBE": [1.86, 1.86, -1.0, 2.3, 4.6], "log10_prefactor": 18.7}], "Al(CH3)3*": [{"step": "Al(CH3)3* → Al(CH3)2* + CH3*", "values": "as above"}, {"step": "RhCl(CO)2* + Al(CH3)3* → Al(CH3)3Cl* + Rh(CO)2*", "rev-vdW-DF2": [-0.23, 0.29, 9.8, 10.3, 10.7], "r²SCAN+rVV10": [-0.28, 0.24, 10.3, 10.8, 11.1], "optB88-vdW": [-0.24, 10.2, 10.7, 11.0], "RPBE": [-0.18, 0.4, 8.6, 9.4, 9.9], "bonds_at_the_saddle": "Rh–Cl 3.00 Å, Al–Cl 3.36 Å", "log10_prefactor": 12.8}, {"step": "Al(CH3)3* → Al(CH3)3(g)", "rev-vdW-DF2": [1.47, 1.47, 2.9, 5.4, 7.2], "r²SCAN+rVV10": [1.67, 1.67, 0.7, 3.7, 5.7], "optB88-vdW": [1.43, 1.43, 3.3, 5.8, 7.5], "RPBE": [0.42, 0.42, 13.0, 13.1, 13.1], "log10_prefactor": 18.3}], "H2*": [{"step": "H2* → 2 H*", "rev-vdW-DF2": [-0.47, 0.01, 13.0, 13.1, 13.1], "r²SCAN+rVV10": [-0.49, 0.0, 13.0, 13.1, 13.1], "optB88-vdW": [-0.45, 0.03, 13.0, 13.1, 13.1], "RPBE": [-0.43, 0.02, 13.0, 13.1, 13.1], "bonds_at_the_saddle": "H–H 1.18 Å", "log10_prefactor": 13.2}, {"step": "H2* → H2(g)", "rev-vdW-DF2": [0.52, 0.52, 9.4, 10.3, 10.9], "r²SCAN+rVV10": [0.71, 0.71, 7.3, 8.5, 9.4], "optB88-vdW": [0.41, 0.41, 10.5, 11.2, 11.6], "RPBE": [0.3, 0.3, 11.7, 12.1, 12.5], "log10_prefactor": 14.8}, {"step": "H2* + Cl* → HCl* + H*", "rev-vdW-DF2": [1.04, -0.2, 2.1, 3.8], "r²SCAN+rVV10": [1.28, 1.51, -2.3, 0.4, 2.3], "optB88-vdW": [1.0, 1.3, 0.0, 2.3, 3.9], "RPBE": [0.75, 1.22, 0.8, 3.0, 4.5], "bonds_at_the_saddle": "H–H 1.25 Å, H–Cl 1.46 Å", "log10_prefactor": 13.7}], "CO*": [{"step": "CO* → CO(g)", "values": "as above"}, {"step": "CO* → C* + O*", "rev-vdW-DF2": [1.41, 2.69, -16.0, -11.1, -7.7], "r²SCAN+rVV10": [1.41, 2.88, -17.9, -12.7, -9.0], "optB88-vdW": [1.26, 2.67, -15.8, -10.9, -7.5], "RPBE": [1.98, 3.08, -20.1, -14.5, -10.6], "bonds_at_the_saddle": "C–O 1.78 Å", "log10_prefactor": 12.6}], "CH3*": [{"step": "CH3* → CH2* + H*", "values": "as above"}, {"step": "CH3* → CH3(g)", "rev-vdW-DF2": [1.93, 1.93, -3.2, 0.2, 2.5], "r²SCAN+rVV10": [1.9, 1.9, -2.9, 0.4, 2.7], "optB88-vdW": [1.83, 1.83, -2.2, 1.0, 3.3], "RPBE": [1.36, 1.36, 2.9, 5.2, 6.8], "log10_prefactor": 17.1}]}, "the_precursor_alone": {"about": "One dose and purge of the precursor on the clean face at 400 °C, in rev-vdW-DF2's simulation.", "gases_given_off_less_taken_up_per_nm2": {"CO(g)": 350, "RhCl(CO)2(g)": -160, "Cl2(g)": 72, "AlCl3(g)": 7.5, "[RhCl(CO)2]2(g)": -5.4}, "left_on_each_nm2": {"Cl*": 7.8, "Rh*": 0.53}, "doubt": "For its gases to leave at 400 °C, the model's crowding has to weaken their binding: Cl2's by at least 2.0 eV. On a real face they may stay, or react in another way.", "one_of_its_routes": "RhCl(CO)2(g) → Rh(s) + 1/2 Cl2(g) + 2 CO(g)", "steps": [{"step": "RhCl(CO)2(g) → RhCl(CO)2*", "rev-vdW-DF2": [-3.34, 0.0, -1.6, 0.5, 2.0], "r²SCAN+rVV10": [-3.7, 0.0, -2.8, -0.5, 1.1], "optB88-vdW": [-3.29, 0.0, -1.8, 0.4, 1.8], "RPBE": [-1.86, 0.0, 1.5, 3.0, 3.6]}, {"step": "RhCl(CO)2* → RhCl(CO)* + CO*", "values": "as above"}, {"step": "RhCl(CO)* → RhCl* + CO*", "rev-vdW-DF2": [0.57, 0.88, 3.8, 5.4, 6.5], "r²SCAN+rVV10": [0.54, 0.84, 4.2, 5.7, 6.8], "optB88-vdW": [0.56, 0.89, 3.6, 5.3, 6.4], "RPBE": [0.47, 0.93, 3.2, 4.9, 6.2], "bonds_at_the_saddle": "Rh–C 2.59 Å", "log10_prefactor": 13.1}, {"step": "RhCl* → Rh* + Cl*", "rev-vdW-DF2": [-0.08, 0.11, 11.4, 11.6, 11.8], "r²SCAN+rVV10": [-0.1, 0.11, 11.5, 11.7, 11.8], "optB88-vdW": [-0.09, 0.1, 11.5, 11.7, 11.8], "RPBE": [-0.07, 0.12, 11.4, 11.6, 11.7], "bonds_at_the_saddle": "Rh–Cl 2.81 Å", "log10_prefactor": 12.6}, {"step": "CO* → CO(g)", "times": "2", "values": "as above"}, {"step": "2 Cl* → Cl2(g)", "times": "1/2", "note": "No minimum was found for Cl2*, whose pieces stand for it.", "rev-vdW-DF2": [4.26, 4.26, -29.3, -21.6, -16.1], "r²SCAN+rVV10": [4.77, 4.77, -34.7, -26.0, -19.9], "optB88-vdW": [4.27, 4.27, -29.4, -21.6, -16.2], "RPBE": [3.41, 3.41, -20.3, -14.1, -9.8], "log10_prefactor": 15.9}, {"step": "Rh* → Rh(s)", "values": "as above"}]}, "by_thermodynamics": {"about": "Each reactant's most favourable overall reaction by itself or with the film, whatever its rate, among the calculated solids and this network's gases, by rev-vdW-DF2's free energy at 300 °C.", "[RhCl(CO)2]2": {"reaction": "10/3 RhAl(s) + [RhCl(CO)2]2(g) → 4/3 Al2O3(s) + 2/3 AlCl3(s) + 16/3 Rh(s) + 4 C(s)", "electronic energy, and free energy at 200, 300 and 400 °C with each gas at 1 bar, in eV": {"rev-vdW-DF2": [-11.15, -9.18, -8.78, -8.38], "r²SCAN+rVV10": [-11.87, -9.9, -9.5, -9.11], "optB88-vdW": [-11.95, -9.98, -9.58, -9.19], "RPBE": [-6.23, -4.26, -3.86, -3.46]}, "agreement": "The functionals agree on the sign at 300 °C, where they differ by up to 5.72 eV, or 72% of its mean size."}, "Al(CH3)3": {"reaction": "Al(CH3)3(g) → 1/4 Al4C3(s) + 9/4 CH4(g)", "electronic energy, and free energy at 200, 300 and 400 °C with each gas at 1 bar, in eV": {"rev-vdW-DF2": [-1.58, -1.92, -1.98, -2.05], "r²SCAN+rVV10": [-1.71, -2.04, -2.11, -2.17], "optB88-vdW": [-1.54, -1.87, -1.94, -2.01], "RPBE": [-1.28, -1.62, -1.69, -1.75]}, "agreement": "The functionals agree on the sign at 300 °C, where they differ by up to 0.42 eV, or 22% of its mean size."}, "H2": "none"}, "decomposition_in_the_gas": {"method": "Single points in Gaussian bases in our DFT code, on PBE0-D3(BJ) structures, for the single steps that a search with the learned potential OrbMol-v2 found likeliest. Saddles have transition-state theory's rates, and bonds that break without one a ceiling, from rejoining at every collision. The rates are for 10 Pa of the vapour in 100 Pa of N2, and are forward ones alone, so less is lost where the products rejoin. Surfaces, chains and routes of several steps aren't counted, and can be far faster. Against 5 measured rates of silanes' and aluminium alkyls' eliminations at high pressure, the rates were off by a mean factor of 18.1 in ωB97M-V, 19.8 in PBE0-D3(BJ) and 86.0 in r²SCAN-D4. As free-energy barriers, in ωB97M-V, 8 differences between them of over 0.2 eV (0.68 on average) were 29% off, and 100% had the right sign. So ωB97M-V missed our pass mark (tenfold, with differences under 50% off and 85% right in sign). No transition metal's rate was checked, nor the slowing at low pressure. These rates aren't in the simulation.", "[RhCl(CO)2]2": {"fastest_at_400_°C": "Rh2Cl2(CO)4 → Rh2Cl2(CO)3 + CO", "log10 of a ceiling on the calculated channels' forward rate per second at 200, 300 and 400 °C": {"ωB97M-V": [-3.2, 0.6, 3.3], "PBE0-D3(BJ)": [-6.4, -2.0, 1.1], "r²SCAN-D4": [-8.6, -3.8, -0.5], "ωB97M(2)": [-6.1, -1.8, 1.2]}, "notes_on_the_results": {"doubts": ["The splitting of Rh2Cl2(CO)4 isn't counted as decomposition. In ωB97M-V, under 0.1% of the formula units in 10 Pa are single RhCl(CO)2 at 100 °C, and 0.156% at 400 °C. The total lacks their reactions with each other, and the oligomers' own channels, but for a neutral ligand's loss."]}}, "Al(CH3)3": {"fastest_at_400_°C": "Al(CH3)3 → Al(CH3)2 + CH3", "log10 of a ceiling on the calculated channels' forward rate per second at 200, 300 and 400 °C": {"ωB97M-V": [-21.6, -14.8, -9.9], "PBE0-D3(BJ)": [-18.9, -12.6, -8.1], "r²SCAN-D4": [-17.6, -11.4, -7.1], "ωB97M(2)": [-21.1, -14.3, -9.6], "CCSD(T)": [-20.3, -13.7, -9.0]}}, "H2": {"fastest_at_400_°C": "H2 → 2 H", "log10 of a ceiling on the calculated channels' forward rate per second at 200, 300 and 400 °C": {"ωB97M-V": [-39.8, -31.6, -25.8], "PBE0-D3(BJ)": [-38.0, -30.1, -24.5], "r²SCAN-D4": [-39.4, -31.3, -25.6], "ωB97M(2)": [-39.8, -31.6, -25.8], "CCSD(T)": [-40.2, -31.9, -26.1]}}}}, "simulated_growth": {"about": "Simulated every 25 °C. Growth is the metal's atoms a nm² in the last cycle, and counts from 0.15. It's unlimited, as in chemical vapour deposition, if it's over 30 or if a dose of the precursor by itself still deposits over a quarter as much after 200 to 1,900 s of it, on the shared steps, which lack any traps or routes that this cycle's add. That deposit may then still be changing, by tenfold or more. What one reactant deposits otherwise is named at about that share, and etching is a net loss of the metal. Such rates assume an endless supply of gas. Self-limited growth needn't be saturated, since the cycle may clear the residues that stop a reactant by itself. A window is where growth is self-limited, the metal's share of the deposit is within 9 at.% of the film's, the precursor doesn't go on depositing with its residues, and no foreign solid is named. One is named only if it's favoured at the end of every dose (in unlimited growth, of the precursor's), among the elements and the incomplete set of compounds, nearly all binary, that were calculated. The face also has to hold over one atom a nm² of each of its foreign elements, even if only in whole ligands, so a solid may be favoured within a window too. Of several, the one that gains most for each of its atoms is named, though another may be more stable. Where the cycles swing, and no solid passes that test in all of them, one that passes it in over half of them is named. All four functionals put every checked deposition from a halide, a carbonyl or RuO4 too far uphill, by about half of its enthalpy's mean size, so a lack of growth, or etching, may be false even where they agree.", "doubt": "Any metal from the precursor by itself grows at this compound face's rates, though it would soon cover the face, so such growth may be false. The precursor's carbon has no sink in the model's main runs, so any that stays shuts the face, and limits the growth by assumption. A lack of deposition by the precursor alone, or a window's upper end, is therefore no sign that it's stable. In the other limit, if its carbon can also become graphite with no barrier, which may be too easy, the precursor alone first goes on depositing at 250 °C in rev-vdW-DF2. Only bare C atoms and chains become graphite, so any other fragments can jam the face, and delay that by over 100 K. RhCl3 (which is assumed to be as volatile as RhI3) leaves as fast as its vapour pressure in the model allows at 475 to 575 °C in rev-vdW-DF2; 550 to 650 °C in r²SCAN+rVV10; 525 to 600 °C in optB88-vdW. That rate is an upper bound, and the pressure can be several powers of ten off, so any etching, onset or end of growth there is unsure. At 200 to 300 °C in rev-vdW-DF2; 225 to 250 °C in r²SCAN+rVV10 the cycles don't settle, but swing, and their mean is given. Such swings need the model's uniform layer, and may not be real. In rev-vdW-DF2 at 300 to 400 °C a dose converts or removes nearly all of the main solid in the one layer within reach, so with a deeper reach it might go on.", "rev-vdW-DF2": {"°C": [100, 150, 200, 250, 300, 350, 400], "Rh in a cycle": [19, 9.6, 13, 32, 85, 220], "Al in a cycle": [0.075, 0.2, 8.3, 12, 31, 120, 380], "Rh from the precursor alone, with no sink for its carbon": [0, 0, 0.0068, 0.15, 1.6, 18, 150], "Rh from the precursor alone, if its residues can form solids, and its carbon graphite, with no barrier": [0, 0, 0.0068, 0.15, 1.6, 18, 150], "atoms from Al(CH3)3 alone, in one dose after a long exposure of the clean face": [0, 0, 0, 0.086, 0.56, 3.0, 13], "where_the_layer_swings_from_cycle_to_cycle_so_that_the_last_ones'_mean_is_given": "200 to 325 °C", "C left in broken ligands by its first dose": [0, 0, 0, 0, 0, 0, 0], "at_50_°C_where_the_cycles_give_no_growth": {"most_limiting_step": "Rh(CO)2* → Rh(CO)* + CO*, in the dose and purge of Al(CH3)3. Its barrier on the bare face is 0.65 eV. Made ten times faster both ways, it raises the growth a few cycles later from 0.01 to 0.018, the most of 12 tried that pile up no residue. Over the last 20 of 200 more cycles the mean growth is 0.018 with that haste, and 0.01 without."}}, "r²SCAN+rVV10": {"outcomes": {"50 to 75 °C": "no growth of RhAl, with solid Al2O3 favoured", "100 to 175 °C": "self-limited growth, off the film's composition, with solid Al2O3 favoured", "200 °C": "self-limited growth, off the film's composition", "300 to 350 °C": "unlimited growth", "375 to 475 °C": "unlimited growth, off the film's composition; a dose converts or removes nearly all of the main solid within reach, so the amounts may depend on that assumed depth", "500 to 650 °C": "unlimited growth, off the film's composition"}, "°C": [100, 150, 200, 250, 300, 350, 400], "Rh in a cycle": [1.0, 10, 20, 19, 30, 36, 81], "Al in a cycle": [0.062, 1.2, 19, 30, 50, 140], "Rh from the precursor alone, with no sink for its carbon": [0, 0.013, 0, 0.028, 0.18, 2.2, 21], "Rh from the precursor alone, if its residues can form solids, and its carbon graphite, with no barrier": [0, 0.013, 0, 0.028, 0.18, 2.2, 21], "atoms from Al(CH3)3 alone, in one dose after a long exposure of the clean face": [0, 0, 0, 0.025, 0.18, 1.3, 5.9], "where_the_layer_swings_from_cycle_to_cycle_so_that_the_last_ones'_mean_is_given": "225 to 250 °C", "C left in broken ligands by its first dose": [0, 0, 0, 0, 0, 0, 0], "at_75_°C_where_the_cycles_give_no_growth": {"most_limiting_step": "Rh(CO)* → Rh* + CO*, in the dose and purge of Al(CH3)3. Its barrier on the bare face is 0.38 eV. Made ten times faster both ways, it raises the growth a few cycles later from 0.12 to 0.38, the most of 14 tried that pile up no residue. Over the last 20 of 200 more cycles the mean growth is 0.38 with that haste, and 0.12 without. It makes a bare adatom, which real growth may not need."}}, "optB88-vdW": {"outcomes": {"50 °C": "no growth of RhAl, with solid Al2O3 favoured", "75 to 125 °C": "self-limited growth, off the film's composition, with solid Al2O3 favoured", "150 to 250 °C": "self-limited growth, off the film's composition, with solid C favoured", "275 °C": "self-limited growth, off the film's composition", "325 to 450 °C": "unlimited growth; a dose converts or removes nearly all of the main solid within reach, so the amounts may depend on that assumed depth", "475 to 575 °C": "unlimited growth", "600 to 650 °C": "unlimited growth, off the film's composition"}, "°C": [100, 150, 200, 250, 300, 350, 400], "Rh in a cycle": [4.3, 20, 19, 13, 28, 67, 130], "Al in a cycle": [0.088, 1.6, 5.7, 21, 68, 130], "Rh from the precursor alone, with no sink for its carbon": [0, 0, 0, 0.059, 0.81, 9.0, 70], "Rh from the precursor alone, if its residues can form solids, and its carbon graphite, with no barrier": [0, 0, 0, 0.059, 0.81, 9.0, 70], "C left in broken ligands by its first dose": [0, 0, 0, 0, 0, 0, 0], "at_50_°C_where_the_cycles_give_no_growth": {"left_on_each_nm2": {"H*": 0.11}, "most_limiting_step": "Rh(CO)* → Rh* + CO*, in the dose and purge of H2. Its barrier on the bare face is 0.46 eV. Made ten times faster both ways, it raises the growth a few cycles later from 0.044 to 0.13, the most of 10 tried that pile up no residue. Over the last 20 of 200 more cycles the mean growth is 0.13 with that haste, and 0.044 without. It makes a bare adatom, which real growth may not need."}}, "RPBE": {"outcomes": {"50 to 275 °C": "self-limited growth, off the film's composition", "300 °C": "unlimited growth, off the film's composition", "325 to 375 °C": "unlimited growth", "400 °C": "unlimited growth; a dose converts or removes nearly all of the main solid within reach, so the amounts may depend on that assumed depth", "425 to 650 °C": "unlimited growth, off the film's composition"}, "°C": [100, 150, 200, 250, 300, 350, 400], "Rh in a cycle": [16, 19, 20, 20, 15, 42, 120], "Al in a cycle": [0, 0, 0, 0.0069, 6.6, 42, 87], "Rh from the precursor alone, with no sink for its carbon": [0.018, 0, 0.045, 0.58, 5.1, 29, 100], "Rh from the precursor alone, if its residues can form solids, and its carbon graphite, with no barrier": [0.018, 0, 0.045, 0.58, 5.1, 29, 100], "where_the_layer_swings_from_cycle_to_cycle_so_that_the_last_ones'_mean_is_given": "350 °C", "C left in broken ligands by its first dose": [0, 0, 0, 0, 0, 0, 0]}, "rev-vdW-DF2, if every adsorbate crowds every other": {"50 °C": "no growth of RhAl", "75 to 100 °C": "self-limited growth, off the film's composition, with solid Al2O3 favoured", "125 to 175 °C": "self-limited growth, off the film's composition", "200 to 250 °C": "self-limited growth, off the film's composition, with solid C favoured", "325 to 650 °C": "unlimited growth"}, "rev-vdW-DF2, if a metal atom can join or leave the film with one halogen, as at a kink": {"50 °C": "no growth of RhAl, with solid Al2O3 favoured", "75 to 125 °C": "self-limited growth, off the film's composition, with solid Al2O3 favoured", "150 to 175 °C": "self-limited growth, off the film's composition, with solid C favoured", "300 to 350 °C": "unlimited growth; a dose converts or removes nearly all of the main solid within reach, so the amounts may depend on that assumed depth", "375 to 425 °C": "unlimited growth, off the film's composition; a dose converts or removes nearly all of the main solid within reach, so the amounts may depend on that assumed depth", "450 to 475 °C": "unlimited growth, off the film's composition", "500 to 650 °C": "unlimited growth"}}, "one_simulated_cycle": {"about": "The mean of the last 36 of the 100 cycles, which swing, of rev-vdW-DF2's simulation at 250 °C, on each nm². Only the largest amounts are given.", "doses": [{"dose": "[RhCl(CO)2]2", "gases_given_off_less_taken_up": {"CO(g)": 26, "[RhCl(CO)2]2(g)": -5.4, "RhCl(CO)2(g)": -2.4, "AlCl3(g)": 1.5, "Al(CH3)Cl2(g)": 0.4, "CH4(g)": 0.31, "H2(g)": 0.22}, "left_after_its_purge": {"Cl*": 5.2, "AlCl3*": 0.74, "Rh*": 0.16, "AlCl2*": 0.11}, "change_in_solids": {"Rh(s)": 13, "RhAl(s)": -0.034}}, {"dose": "Al(CH3)3", "gases_given_off_less_taken_up": {"H2(g)": 30, "Al(CH3)3(g)": -20, "C2H2(g)": 11, "CH4(g)": 11, "Al(CH3)2Cl(g)": 4.4, "Al(CH3)Cl2(g)": 1.6, "C2H4(g)": 1.5}, "left_after_its_purge": {"Al(CH3)*": 5.3, "C2*": 4.0, "Al*": 0.17, "Rh*": 0.081}, "change_in_solids": {"RhAl(s)": 9.5, "Rh(s)": -9.4}}, {"dose": "H2", "gases_given_off_less_taken_up": {"H2(g)": -9.8, "C2H4(g)": 4.0, "CH4(g)": 3.8}, "left_after_its_purge": {"Al(CH3)*": 1.5, "Al*": 1.4, "Rh*": 0.078}, "change_in_solids": {"Rh(s)": -2.6, "RhAl(s)": 2.6}}]}, "simulated_window_up_to_400_°C": {"rev-vdW-DF2": "200 to 275 °C", "r²SCAN+rVV10": "225 to 275 °C", "optB88-vdW": "300 °C", "RPBE": "none", "agreement": "The functionals disagree on whether there is one.", "rev-vdW-DF2, if every adsorbate crowds every other": "275 to 300 °C", "rev-vdW-DF2, if a metal atom can join or leave the film with one halogen, as at a kink": "200 to 275 °C", "what the precursor's own deposition leaves of each window if its carbon can also become graphite with no barrier": {"rev-vdW-DF2": "200 to 275 °C", "r²SCAN+rVV10": "225 to 275 °C", "optB88-vdW": "300 °C"}, "solids_within_a_cycle": "At 250 °C, in most or all of the last cycles, rev-vdW-DF2 favours solid C after [RhCl(CO)2]2, by 1.90 eV an atom; and C after Al(CH3)3, by 1.50 eV an atom. The model keeps such atoms on top, for another dose to remove, so a real film may be less pure, or that solid.", "self-limited growth, without the window's other conditions": {"rev-vdW-DF2": "75 to 275 °C", "r²SCAN+rVV10": "100 to 275 °C", "optB88-vdW": "75 to 300 °C", "RPBE": "50 to 275 °C"}}}